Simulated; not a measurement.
{"formula": "TiSnNbO6", "space_group": "P-31c", "property": "Mössbauer parameters", "of": {"nucleus": "119Sn"}, "method": {"name": "r²SCAN", "program": "dft", "known_error": "In our tests its isomer shifts missed 27 measured ones by 0.12 mm/s on average, and its splittings were typically a quarter off, and too large for tin(II)."}, "notes": ["The isomer shift is against CaSnO₃ or SnO₂, from the density at the nucleus by a straight line that is fitted to the measured shifts of 27 sites. How well it ranks similar crystals hasn't been tested.", "Spin–orbit coupling is left out, which can move the gradients at and beside Sn. In our tests it moved some heavy elements' by next to nothing, and Bi's in Bi₂Se₃ by over half."], "caution": "The crystal's structure or ground state is in some doubt; see the notes after the results.", "values": {"sites": {"Sn": {"isomer_shift_mm_per_s": 0.97, "quadrupole_splitting_mm_per_s": 0.1, "Vzz_1e21_V_per_m2": -1.16, "asymmetry": 0, "Vzz_axis": "along c"}}}, "structure": {"cell": {"a": 5.108, "c": 9.145}, "sites": [["Ti", "2c", "1/3", "2/3", 0.25], ["Sn", "2b", 0, 0, 0], ["Nb", "2d", "2/3", "1/3", 0.25], ["O", "12i", 0.0031, 0.3475, 0.1313]], "relaxed_in": "r²SCAN+U (U = 1.4 eV on Ti)", "starting_structure": "a calculated one from the Alexandria database"}, "ground_state": {"method": "r²SCAN+U", "program": "dft", "energy_above_hull_meV_per_atom": 108, "magnetic_order": "none"}, "notes_on_the_results": {"notes": ["The parameters are for atoms at rest. Velocities are for the γ ray of 23.87 keV. They are calculated without the U, on the structure that r²SCAN+U gave. The splitting has the sign of eQVzz, for the excited level's tabulated quadrupole moment Q of −132 mb (Stone, IAEA, INDC(NDS)-0833, 2021).", "By Löwdin's projections, Sn's valence shell holds 1.03 s and 1.38 p electrons, of which the p orbital along the axis of Vzz holds 0.47 electrons, and the two across it 0.45 each on average. These counts move charge from anions to cations, so they compare only between sites with like neighbours, and to about 0.03 electron. In our tests an imbalance of under 0.2 electron followed the gradient poorly. In a few test crystals an s electron was worth about +3.6 mm/s of shift, and a p electron −0.4.", "The remaining notes are on the crystal's structure and ground state.", "The crystal comes out as a metal with its U, which suits insulators: a U favours moments, and an order of charges or orbitals that would open a gap can be missed."]}, "run_times": {"this_property": ["r²SCAN single point (18 atoms, 48 k-points): 9 s on 4 vCPUs (AMD EPYC).", "r²SCAN single point (18 atoms, 600 k-points): 10 s on 16 vCPUs (AMD EPYC).", "r²SCAN single point with electric field gradients, 2 runs (18 atoms): 8 s (600 k-points) and 13 s (1,183 k-points) on 16 vCPUs (AMD EPYC).", "r²SCAN single point (18 atoms, 600 k-points): 11 s on 16 vCPUs (AMD EPYC).", "Together these used 12 vCPU-minutes."]}}